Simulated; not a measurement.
{"formula": "LaWB4", "space_group": "Pbam", "property": "Bader charges", "method": {"name": "r²SCAN, with Bader's analysis of the density", "program": "our DFT code", "known_error": "In our tests on over 100 crystals, our DFT code's and VASP's mean charges of an element differed by 0.01 e in the median, and by about 0.3 e at most, in perchlorates, where our DFT code's match a calculation with all the electrons."}, "notes": ["Sites are numbered by element in the order of the structure's list, and are given only where an element's atoms differ by 0.05 e or more.", "A Bader charge is not an oxidation state: in a salt it's usually smaller, and in an alloy it also counts how the atoms share the space.", "Our own script averages the atoms' charges, and gives any maximum of the density on a bond between two like atoms of a non-metal or metalloid to those atoms.", "The values leave out spin–orbit coupling.", "The remaining notes are on the crystal's structure and ground state.", "In an intermetallic compound, boride, carbide or silicide of a transition metal, the gap in r²SCAN can be too wide as well as too narrow."], "values": {"mean_charges_e": {"La": 1.56, "W": 0.83, "B": -0.6}, "charges_of_unlike_sites_e": {"B1": -0.59, "B2": -0.6, "B3": -0.56, "B4": -0.64}, "mean_basin_volumes_Å3": {"La": 17.7, "W": 14.2, "B": 9.4}}, "structure": {"cell": {"a": 6.187, "b": 11.986, "c": 3.75}, "sites": [["La", "4g", 0.1238, 0.1507, 0], ["W", "4g", 0.1256, 0.4182, 0], ["B", "4h", 0.0238, 0.6878, 0.5], ["B", "4h", 0.1109, 0.5452, 0.5], ["B", "4h", 0.1418, 0.9674, 0.5], ["B", "4h", 0.224, 0.8182, 0.5]], "relaxed_in": "r²SCAN", "starting_structure": "a calculated one from the Alexandria database"}, "ground_state": {"method": "r²SCAN", "program": "our DFT code", "energy_above_hull_meV_per_atom": 34, "magnetic_order": "none"}, "run_times": {"this_property": ["Our DFT code, r²SCAN single point with Bader charges (24 atoms, 150 k-points): 17 s on 16 vCPUs (AMD EPYC)."]}}